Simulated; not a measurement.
{"formula": "KBO2", "space_group": "R-3c", "property": "relaxed structure and ground state", "method": {"name": "PBE0", "program": "dft", "in_general": "The crystal is relaxed with density functional theory in a plane-wave PAW code, using PBE0, a hybrid functional with a quarter of exact exchange, with spin. DFT starts from a learned potential's guess (PET-MAD or PET-OMat) where that lies near the starting structure, and from the starting structure too where the guess goes far. A few collinear magnetic orders are tried wherever a moment survives, and the relaxation keeps the starting symmetry unless such an order lowers it. All this is at 0 K, for perfectly ordered crystals, without zero-point energy, spin–orbit coupling, a Hubbard U or long-range dispersion forces. Here r²SCAN relaxes each crystal first and searches its magnetic orders. PBE0 then relaxes it again on a coarser k-mesh, and its energy is corrected to the usual mesh by the change that r²SCAN shows between the two. In HSE06, where we tested it, that leaves an error of about 2 meV per atom in an insulator, and up to 20 in a metal. Where both functionals give a crystal no moments and a gap of over 0.15 eV, and r²SCAN shows that the coarser mesh displaces its structure, that is corrected in the same way."}, "values": {"volume_Å3_per_atom": 14.59, "density_g_per_cm3": 2.33, "formation_energy_eV_per_atom": -2.372, "band_gap_eV": 6.6, "least_direct_gap_eV": 6.6, "magnetic_order": "none"}, "structure": {"cell": {"a": 12.774, "c": 7.434}, "sites": [["K", "18e", 0.4401, 0, 0.25], ["B", "18e", 0.1127, 0, 0.25], ["O", "18e", 0.2154, 0, 0.25], ["O", "18e", 0.8921, 0, 0.25]], "relaxed_in": "PBE0", "starting_structure": "a measured one from the Crystallography Open Database", "before_relaxation": {"space_group": "R-3c", "cell": {"a": 12.76, "c": 7.34}, "sites": [["K", "18e", 0.4387, 0, 0.25], ["B", "18e", 0.1111, 0, 0.25], ["O", "18e", 0.2157, 0, 0.25], ["O", "18e", 0.8916, 0, 0.25]]}}, "measured": ["Measured at an unlisted temperature: a = 12.760 Å and c = 7.340 Å (Schneider and Carpenter, Acta Crystallographica B 26, 1189, 1970; COD 2106433). The relaxed volume is 1.5% larger. In the measured cell, the relaxed fractional coordinates put every atom within 0.02 Å of its measured place."], "notes_on_the_results": {"notes": ["Relaxed KBO₂: space group R-3c, 24 atoms in the primitive cell, 14.59 Å³ per atom, 2.33 g/cm³", "Neighbours: K has 7 O (2 at 2.79, 2 at 2.80 and 3 at 2.87 Å). B has 3 O (1 at 1.31 and 2 at 1.41 Å). O1 has 1 B at 1.31 Å and 5 K (2 at 2.80 and 3 at 2.87 Å). O2 has 2 B at 1.41 Å (124° apart) and 2 K at 2.79 Å. The shortest K–B distance is 3.11 Å and K–K 3.42 Å.", "Formation energy: −2.372 eV per atom, from bcc K (space group Im-3m), α-rhombohedral B (space group R-3m) and O₂ molecules.", "Magnetism: no moments.", "r²SCAN had relaxed the crystal to 14.17 Å³ per atom.", "Band gap (PBE0): 6.60 eV, direct, at Γ. On this structure r²SCAN's gap is 4.66 eV, and direct."]}, "run_times": {"this_calculation": ["r²SCAN single point, 4 runs (24 atoms): from 7 s (3×3×3 k-mesh) to 16 s (5×5×5 k-mesh) on 4 vCPUs (AMD EPYC), summing to 52 s.", "r²SCAN relaxation (24 atoms, 28 k-points, 5 steps): 17 s on 4 vCPUs (AMD EPYC).", "PBE0 relaxation (24 atoms, 3×3×3 k-mesh, 6 steps): 47 s on 16 vCPUs (AMD EPYC).", "r²SCAN single point with band energies (24 atoms, 3×3×3 k-mesh, bands at 44 k-points): 7 s on 16 vCPUs (Intel Xeon).", "r²SCAN single point with band energies (24 atoms, 3×3×3 k-mesh, bands at 9 k-points): 8 s on 4 vCPUs (AMD EPYC).", "PBE0 single point with band energies (24 atoms, 3×3×3 k-mesh, bands at 1 k-point): 29 s on 16 vCPUs (AMD EPYC).", "Together these used 27 vCPU-minutes."]}}